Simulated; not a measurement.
{"material": "amorphous SiO₂/largely crystalline HfO₂ with an oxide layer of 50% Tb and 50% Ti", "family": "dipole layers between amorphous silica and largely crystalline hafnia", "design": {"dopant": "Tb", "codopant": "Ti", "share": 50}, "added_cations_1e14_per_cm2": {"Tb": 3.63, "Ti": 3.63}, "method": "Learned potentials made this structure. NEP89 quenched the two films, and PET-MAD relaxed them, and then, with every mass set to 25 u, melted the middle of the stack at 5000 K, held it at 3200 K for 4.5 ps, cooled it to 1400 K in 9 ps and then to 100 K, and relaxed it. r²SCAN in our DFT code at 500 eV (PAW, Γ point, dipole correction) then relaxed it for up to 12 steps, towards 0.12 eV/Å. Atoms tagged 0 stayed where the potentials put them, and those tagged 2 moved as one body. The undoped stacks' and crystalline oxides' values were calculated beforehand in our DFT code, with the same PAW files. A threshold shift is the vacuum step of a blank, which is the same stack with a layer of HfO₂, less this stack's. The learned potential is poor for open 4f shells, so it melted Y in place of Tb, and only the DFT relaxation tells the two apart. There Tb is trivalent, with its 4f electrons held in the core, so their levels are left out of the gap.", "check_against_measurements": "This method missed its check: for six elements, differences between mean shifts were 0.32 V off, where 0.25 was allowed and predicting no change gives 0.44. That supports a large change's direction, and not its size. The other quantities are unchecked. No measured shift was compared for Tb. Measured with Ti alone, in other stacks: about +0.25 V for 1 nm of its oxide (Maeng et al., Applied Physics Letters 96, 082905, 2010).", "limits": "There is no silicon channel, gate metal or fixed charge, and the layer was put at the interface by hand. The potentials have no explicit long-range electrostatics. PET-MAD's energies favour large dipoles more than r²SCAN's do, so it probably exaggerates differences between layers. The slab's free faces can set its gap. The melt's height is fixed by an assumed volume for each oxide, which the added thickness mostly repeats.", "note": "This is one small glass. Its step scatters from glass to glass by 0.6 to 1.2 V, depending on the layer, so only the mean of many is a prediction. A state's shares are as our DFT code divides it among the atoms, and another division would give other shares.", "caution": "Some of these results are doubtful; see the notes after them.", "zero_of_the_shifts": "The blank only adds HfO₂ to HfO₂, which should shift nothing, yet its vacuum step lies 0.26 ± 0.05 V from that of the stack with no layer, for an unknown cause. So the zero of these shifts is unsure by about that much, and those from the blank were mostly more negative than the measured ones. This layer's mean shift is negative from the blank and positive from the stack with no layer, so the calculation doesn't show which way it moves a threshold.", "threshold_shift_of_all_cells_V": {"mean": -0.234, "standard_error": 0.068, "cells": 128, "mean_from_the_stack_with_no_layer": 0.031}, "r2SCAN": {"vacuum_step_hafnia_less_silica_eV": -1.605, "slab_gap_eV": 3.082, "highest_filled_state_shares": {"Si": 0.02, "O": 0.95, "Hf": 0.0, "Ti": 0.01, "Tb": 0.03}, "lowest_empty_state_shares": {"Si": 0.0, "O": 0.21, "Hf": 0.04, "Ti": 0.74, "Tb": 0.0}, "threshold_shift_V": -0.7, "largest_force_left_eV_per_angstrom": 0.093, "dopants": {"Tb": {"effective_coordination_number": 4.97, "oxygen_bond_angstrom": 2.255, "share_of_its_oxygens_on_Si": 0.65, "share_of_its_oxygens_on_Hf": 0.4}, "Ti": {"effective_coordination_number": 4.33, "oxygen_bond_angstrom": 1.875, "share_of_its_oxygens_on_Si": 0.42, "share_of_its_oxygens_on_Hf": 0.63}}, "Si_O_Si_bridges": 38, "oxygens_on_one_Si": 20, "O_O_bonds": 0}, "structure_from_the_learned_potentials": {"cell_angstrom": [10.5, 10.5, 29.0], "elements": "Si O Si Si Si O O Si O O Si O O O O O Si O Si O O O O Si O Si Si O O O O Si O O O Si Si Si O O O Si Si Si Si O Si O O O O O O Si O O Si O O O O O O O O O Si O O Si O O Hf Hf O O O O Hf O Hf O O O O O O O Hf O O O O Hf Hf O O O Hf Hf O O Hf Hf O O O Hf O O O O O O O Hf Hf O Hf O O O O O O O O Hf O Hf O Hf Hf O O Hf O Hf O Hf O Hf Hf O O Ti O O O O Ti Ti O O O Tb O O Ti Tb Tb O Tb O O O", "tags": "0001010000011000011101010110001101000011101101101010110000110100111010112122212111221112112122221221222122112211222122111122111212112112212211111111111111111111111111", "positions_angstrom": [[4.517, 4.554, 6.126], [3.075, 4.313, 6.819], [4.161, 9.939, 6.143], [6.652, 6.889, 10.804], [8.043, 7.101, 6.209], [4.448, 0.832, 10.131], [4.951, 3.144, 5.47], [3.866, 0.668, 8.624], [1.1, 3.578, 8.486], [8.564, 9.489, 8.575], [5.426, 1.963, 6.487], [7.096, 0.622, 10.162], [9.0, 5.1, 18.068], [9.339, 2.092, 8.214], [1.422, 2.11, 6.379], [8.844, 5.83, 5.612], [1.598, 0.598, 6.96], [5.102, 5.207, 14.41], [5.607, 10.1, 13.518], [6.259, 2.884, 11.168], [9.036, 8.365, 6.271], [10.26, 5.374, 12.509], [6.899, 2.22, 7.052], [9.266, 10.3, 15.442], [2.257, 0.732, 8.438], [9.04, 6.379, 12.386], [7.97, 9.726, 10.073], [7.51, 6.721, 7.706], [4.508, 1.939, 7.84], [8.569, 0.456, 6.317], [1.108, 9.444, 12.195], [10.029, 9.373, 12.408], [5.689, 4.797, 7.233], [5.123, 10.422, 17.836], [2.621, 10.382, 5.924], [6.006, 6.187, 8.005], [9.541, 4.578, 6.328], [8.461, 1.982, 6.833], [5.663, 6.618, 12.04], [5.865, 6.167, 9.587], [9.105, 10.154, 11.227], [9.264, 9.726, 7.107], [1.343, 5.192, 12.903], [8.165, 2.778, 15.221], [1.624, 3.633, 6.933], [5.765, 0.764, 12.413], [9.002, 5.553, 16.444], [5.227, 0.574, 5.672], [7.102, 8.413, 10.461], [0.638, 4.596, 6.069], [7.775, 3.029, 13.651], [5.017, 7.252, 7.284], [8.045, 6.302, 13.664], [5.783, 1.361, 10.922], [9.304, 4.631, 7.961], [4.519, 5.859, 5.135], [5.155, 7.275, 5.658], [0.322, 10.137, 7.152], [8.99, 1.39, 15.324], [6.849, 9.108, 13.385], [6.736, 7.377, 5.274], [1.952, 7.76, 18.166], [4.384, 8.617, 5.237], [4.37, 9.854, 7.783], [9.552, 7.862, 12.119], [9.604, 3.432, 10.371], [1.357, 2.333, 13.093], [8.979, 3.137, 5.811], [7.539, 6.256, 16.266], [10.008, 3.449, 8.846], [7.976, 5.959, 11.179], [0.038, 0.028, 19.576], [3.669, 2.819, 22.345], [1.845, 6.365, 19.7], [8.912, 1.408, 21.86], [3.671, 1.447, 23.819], [1.922, 3.937, 22.043], [5.534, 2.418, 18.363], [0.17, 2.822, 22.34], [7.306, 0.099, 19.617], [5.53, 0.962, 19.784], [3.826, 2.074, 16.567], [5.418, 1.408, 21.859], [3.667, 6.707, 23.79], [3.065, 6.989, 15.602], [6.898, 2.635, 16.28], [9.126, 7.932, 18.221], [1.924, 9.194, 22.031], [5.436, 6.404, 19.661], [8.025, 9.422, 15.936], [7.17, 4.267, 23.863], [0.239, 7.782, 20.173], [3.666, 4.265, 23.865], [0.172, 8.077, 22.311], [5.418, 5.415, 23.429], [8.918, 3.934, 22.048], [4.95, 7.432, 17.962], [3.675, 9.503, 23.849], [8.922, 0.152, 23.437], [3.696, 9.017, 18.529], [5.417, 3.935, 22.053], [0.172, 4.267, 23.858], [7.172, 8.073, 22.315], [7.223, 3.703, 18.497], [0.169, 6.707, 23.783], [5.415, 6.662, 21.837], [7.181, 5.234, 19.801], [3.738, 3.602, 18.266], [5.427, 9.192, 22.034], [1.922, 6.667, 21.833], [3.603, 2.482, 20.114], [2.189, 10.105, 14.856], [7.167, 1.449, 23.82], [0.174, 9.504, 23.849], [0.171, 1.448, 23.81], [0.264, 8.972, 18.287], [3.674, 8.074, 22.313], [7.167, 6.707, 23.791], [8.907, 1.206, 19.822], [3.298, 4.787, 16.687], [9.045, 2.633, 18.375], [2.636, 1.357, 12.708], [8.914, 6.663, 21.834], [7.176, 9.504, 23.854], [7.186, 2.589, 20.227], [3.587, 5.206, 19.61], [10.324, 6.41, 16.123], [1.921, 5.415, 23.422], [3.676, 7.749, 20.178], [7.167, 2.821, 22.346], [3.77, 10.408, 20.045], [8.804, 6.655, 19.692], [8.919, 5.415, 23.424], [5.491, 7.708, 15.215], [5.55, 4.878, 17.923], [5.424, 0.153, 23.438], [1.925, 1.41, 21.857], [7.372, 7.865, 14.906], [8.922, 9.192, 22.032], [1.925, 0.153, 23.435], [7.074, 7.685, 20.192], [1.975, 1.181, 19.741], [4.903, 6.051, 16.288], [1.748, 2.609, 18.235], [0.254, 2.53, 20.254], [0.102, 3.902, 18.828], [9.634, 9.734, 13.942], [5.46, 0.369, 14.954], [1.456, 5.118, 14.539], [9.017, 4.072, 15.729], [2.508, 10.147, 13.176], [1.739, 5.845, 16.114], [0.004, 1.659, 12.535], [0.058, 5.175, 20.129], [2.314, 6.354, 12.421], [6.4, 4.584, 12.851], [10.443, 10.154, 16.566], [1.251, 2.462, 14.684], [5.4, 1.271, 16.545], [8.688, 2.08, 11.663], [1.736, 1.219, 16.246], [4.216, 9.295, 13.091], [4.016, 7.057, 13.464], [1.256, 5.143, 18.026], [1.724, 3.731, 12.345], [2.14, 10.334, 18.121]]}, "structure_after_r2SCAN": {"cell_angstrom": [10.5, 10.5, 29.0], "elements": "Si O Si Si Si O O Si O O Si O O O O O Si O Si O O O O Si O Si Si O O O O Si O O O Si Si Si O O O Si Si Si Si O Si O O O O O O Si O O Si O O O O O O O O O Si O O Si O O Hf Hf O O O O Hf O Hf O O O O O O O Hf O O O O Hf Hf O O O Hf Hf O O Hf Hf O O O Hf O O O O O O O Hf Hf O Hf O O O O O O O O Hf O Hf O Hf Hf O O Hf O Hf O Hf O Hf Hf O O Ti O O O O Ti Ti O O O Tb O O Ti Tb Tb O Tb O O O", "tags": "0001010000011000011101010110001101000011101101101010110000110100111010112122212111221112112122221221222122112211222122111122111212112112212211111111111111111111111111", "positions_angstrom": [[4.517, 4.554, 6.126], [3.075, 4.313, 6.819], [4.161, 9.939, 6.143], [6.617, 6.743, 10.814], [8.043, 7.101, 6.209], [4.421, 0.745, 10.14], [4.951, 3.144, 5.47], [3.866, 0.668, 8.624], [1.1, 3.578, 8.486], [8.564, 9.489, 8.575], [5.426, 1.963, 6.487], [7.073, 0.486, 10.107], [8.934, 4.561, 17.999], [9.339, 2.092, 8.214], [1.422, 2.11, 6.379], [8.844, 5.83, 5.612], [1.598, 0.598, 6.96], [5.056, 4.864, 14.323], [5.627, 9.75, 13.376], [6.232, 2.704, 11.18], [9.036, 8.365, 6.271], [10.242, 5.126, 12.449], [6.899, 2.22, 7.052], [9.256, 9.902, 15.345], [2.257, 0.732, 8.438], [9.039, 6.148, 12.292], [7.928, 9.587, 10.049], [7.51, 6.721, 7.706], [4.508, 1.939, 7.84], [8.569, 0.456, 6.317], [1.08, 9.253, 11.972], [10.022, 9.118, 12.29], [5.689, 4.797, 7.233], [5.018, 9.883, 17.705], [2.621, 10.382, 5.924], [6.006, 6.187, 8.005], [9.541, 4.578, 6.328], [8.461, 1.982, 6.833], [5.656, 6.408, 12.056], [5.811, 6.1, 9.575], [9.06, 9.97, 11.208], [9.264, 9.726, 7.107], [1.318, 4.956, 12.85], [8.175, 2.362, 15.145], [1.624, 3.633, 6.933], [5.846, 0.473, 12.354], [8.974, 5.108, 16.408], [5.227, 0.574, 5.672], [7.073, 8.27, 10.44], [0.638, 4.596, 6.069], [7.785, 2.675, 13.592], [5.017, 7.252, 7.284], [8.074, 6.046, 13.592], [5.784, 1.187, 10.915], [9.304, 4.631, 7.961], [4.519, 5.859, 5.135], [5.155, 7.275, 5.658], [0.322, 10.137, 7.152], [9.075, 1.011, 15.264], [6.847, 8.727, 13.328], [6.736, 7.377, 5.274], [1.885, 7.127, 18.039], [4.384, 8.617, 5.237], [4.37, 9.854, 7.783], [9.573, 7.61, 11.968], [9.61, 3.394, 10.373], [1.406, 2.077, 13.052], [8.979, 3.137, 5.811], [7.518, 5.813, 16.178], [10.008, 3.449, 8.846], [7.94, 5.78, 11.106], [-0.051, -0.612, 19.418], [3.598, 2.123, 22.236], [1.788, 5.738, 19.599], [8.841, 0.712, 21.751], [3.6, 0.75, 23.711], [1.851, 3.241, 21.934], [5.486, 1.855, 18.248], [0.099, 2.126, 22.232], [7.211, -0.52, 19.483], [5.44, 0.358, 19.652], [3.781, 1.568, 16.45], [5.347, 0.712, 21.75], [3.596, 6.01, 23.682], [3.078, 6.594, 15.644], [6.9, 2.147, 16.184], [9.002, 7.387, 18.154], [1.853, 8.497, 21.922], [5.378, 5.771, 19.571], [7.974, 9.094, 15.852], [7.099, 3.571, 23.755], [0.174, 7.122, 20.041], [3.595, 3.568, 23.757], [0.102, 7.381, 22.203], [5.347, 4.719, 23.32], [8.847, 3.238, 21.94], [4.942, 6.879, 17.922], [3.604, 8.807, 23.741], [8.852, -0.544, 23.328], [3.625, 8.41, 18.424], [5.346, 3.238, 21.945], [0.101, 3.571, 23.749], [7.101, 7.377, 22.207], [7.174, 3.105, 18.402], [0.098, 6.01, 23.674], [5.344, 5.966, 21.728], [7.119, 4.601, 19.732], [3.675, 3.031, 18.134], [5.356, 8.495, 21.926], [1.851, 5.97, 21.724], [3.553, 1.827, 19.968], [2.197, 9.681, 14.606], [7.096, 0.753, 23.712], [0.103, 8.808, 23.741], [0.101, 0.752, 23.702], [0.182, 8.343, 18.128], [3.603, 7.378, 22.204], [7.096, 6.011, 23.683], [8.818, 0.565, 19.702], [3.27, 4.32, 16.599], [8.99, 2.044, 18.282], [2.68, 1.11, 12.616], [8.843, 5.967, 21.725], [7.105, 8.808, 23.746], [7.12, 1.943, 20.118], [3.536, 4.58, 19.512], [10.301, 5.994, 16.174], [1.85, 4.719, 23.313], [3.574, 7.104, 20.071], [7.096, 2.124, 22.238], [3.703, 9.758, 19.946], [8.73, 6.056, 19.596], [8.848, 4.718, 23.315], [5.458, 7.33, 15.232], [5.516, 4.316, 17.817], [5.354, -0.544, 23.33], [1.854, 0.714, 21.749], [7.32, 7.494, 14.89], [8.851, 8.496, 21.923], [1.854, -0.544, 23.327], [7.005, 7.05, 20.099], [1.901, 0.545, 19.614], [4.89, 5.58, 16.228], [1.681, 2.013, 18.133], [0.192, 1.858, 20.145], [0.053, 3.271, 18.745], [9.656, 9.396, 13.844], [5.426, -0.063, 14.841], [1.427, 4.87, 14.485], [9.026, 3.649, 15.662], [2.534, 9.864, 12.927], [1.736, 5.442, 16.124], [0.044, 1.444, 12.472], [0.02, 4.498, 20.063], [2.261, 6.134, 12.363], [6.421, 4.323, 12.792], [10.431, 9.61, 16.44], [1.318, 2.13, 14.648], [5.36, 0.763, 16.457], [8.736, 1.899, 11.573], [1.692, 0.69, 16.107], [4.244, 8.987, 12.882], [3.963, 6.783, 13.474], [1.214, 4.538, 17.95], [1.76, 3.495, 12.335], [2.084, 9.729, 17.998]]}, "notes_on_the_results": {"known_limit": "Where our DFT code holds a lanthanide's 4f shell in the core, it uses pslibrary's PAW files with an added f projector. That projector was set by agreement with VASP, so a repeat in VASP isn't wholly independent. "}, "run_times": ["melt and quench of 2 cells with the learned potential PET-MAD, 64 runs (166 atoms): 2,041 to 7,983 s each on 4 vCPUs (AMD EPYC, Intel Xeon).", "r²SCAN relaxation in our DFT code, 128 runs (166 atoms): 125 to 1,268 s each on 16 vCPUs (AMD EPYC, Intel Xeon).", "HSE06 single point in our DFT code, 4 runs (166 atoms): 578 to 921 s each on 16 vCPUs (AMD EPYC, Intel Xeon)."]}